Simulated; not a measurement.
{"step": "AlHI2* → AlHI* + I*", "face": "Cu(111)", "about": "Part of a network of reactions for the thermal atomic layer deposition of Cu on itself. The slab was cut from the crystal at rev-vdW-DF2's lattice (a = 3.608 Å), and is 6.2 Å thick, with its lowest 50% of atoms held. In rev-vdW-DF2's tests of this slab with Cl, CO and an adatom, a finer k-mesh than the energies' moved an energy of adsorption by up to 0.02 eV (1.4%), a wider cell (where the site was the same) by 0.03 eV (2.2%), and more held layers by 0.04 eV (3.0%), where the percentages are of those energies' mean size.", "method": "Plane-wave PAW DFT in our DFT code. rev-vdW-DF2 made the structures and vibrations, from starts that learned potentials proposed, and r²SCAN+rVV10, optB88-vdW and RPBE are single points on those structures. optB88-vdW is close kin to rev-vdW-DF2, so their agreement shows little, and RPBE has no dispersion, so it binds large fragments too weakly. A star marks what is adsorbed. Each fragment is alone in its cell on a clean face, where a film that grows is crowded and rough. Energies are electronic, with no zero-point energy unless they say so. The slab is Cu64, with its lowest 32 atoms held, in a cell of 0.90 nm² by 22.5 Å, with a dipole correction. Its k-mesh is 2×2 shifted for structures and 4×4 shifted for energies, which are extrapolated from a Gaussian smearing of 0.2 eV. Each energy had a search for lower electronic states. rev-vdW-DF2's also tested for a magnet, and the other methods have spin only where it found one. Wavenumbers are with the slab held still, so by the reduced mass the stretch of a bond to one of its atoms is too low, by up to about half where that atom is much the lighter. Reactants and products are each at their lowest found, and apart, from runs that aren't among those timed here. Free molecules and solids were relaxed in rev-vdW-DF2 too, in cells and meshes of their own, and each method has one cutoff for them and the slab. Atoms count as bonded within 1.22 times the sum of their covalent radii plus 0.1 Å, and hollows of different stacking aren't told apart.", "search": "The learned potential PET-MAD began 18 scans and 40 guesses with the bonds half made, and refined the lowest, which it also tried at 24 other places. Another learned potential climbed from 32 copies of the lowest tops. DFT tried 3 of the lowest paths, and a lower one may exist. Moves between sites and conformers are taken to be faster than the step. One calculator jumped between all these structures, which is the likely cause of any warning on its trajectory's energy.", "known_errors": ["Against 15 barriers of small molecules on Ru, Rh, Ir and NiAl, derived from measurements (three are those of functionals that match molecular beams, one of them RPBE), the mean absolute error was 0.41 eV (46% of the mean size) in rev-vdW-DF2, 0.50 (55%) in r²SCAN+rVV10, 0.35 (39%) in optB88-vdW and 0.16 (18%) in RPBE. On average rev-vdW-DF2 put the 7 from the gas 0.56 eV (77%) too low, the 5 splittings on the surface 0.29 eV (31%) too low and the 3 recombinations 0.28 eV (22%) too high. In rev-vdW-DF2, 29 differences between them of over 0.2 eV (0.87 on average) were 58% off, and 86% had the right sign. So rev-vdW-DF2 missed our pass mark (0.2 eV and 25%, with differences under 50% off and 85% right in sign). RPBE met it. Trends between faces are barely tested. No measured case had a halogen, a precursor or a large ligand, or was on Mo or a silicide.", "In all 26 whole reactions that were checked against tabulated enthalpies (of metal halides, carbonyls and RuO₄), all four methods put the way from the gaseous precursor to the film too far uphill, by a mean 1.6 to 1.9 eV a molecule (47% to 57% of the mean size). Their spread doesn't show this error, and how it's shared among the steps is unknown.", "A random 162 steps were searched again on PET-MAD alone, about three times as hard and from another seed. In rev-vdW-DF2 its top was over 0.1 eV lower (about 14% of a typical barrier) in 24, and that much higher in 11. Only 10 of the lower ones were converged saddles that lead to the products, and those were at most 0.5 eV lower.", "As a test of the program alone, VASP made r²SCAN+rVV10 single points on the same structures for 1099 steps of smaller fragments without spin. Its barriers differed from our DFT code's by a mean 0.004 eV (0.6% of their mean size), and by at most 0.03."], "outcome": "The top is a saddle that was converged on DFT's forces, with a negative curvature along its mode. DFT relaxations from its two sides gave the structures before and after it. Those could stop at 0.05 eV/Å, so either may be a shelf and no true minimum.", "top_above_the_reactants_eV": {"rev-vdW-DF2": 0.07, "r²SCAN+rVV10": 0.06, "optB88-vdW": 0.07, "RPBE": 0.09, "range": "0.03 eV, of values near zero (0.01 eV without RPBE)"}, "top_above_the_free_molecule_eV": {"rev-vdW-DF2": -2.15, "r²SCAN+rVV10": -2.69, "optB88-vdW": -2.09, "RPBE": -0.83, "range": "1.86 eV, 96% of their mean size (0.60 eV without RPBE)", "signs": "agree"}, "rates": {"about": "By transition-state theory, at kT/h over the highest in free energy of the top and the two sides, with no tunnelling, diffusion or count of equivalent paths. Where two fragments meet, a constant is per site, and is to be multiplied by both coverages. The adsorbate's atoms vibrate harmonically on a rigid slab, with imaginary modes and those under 50 cm⁻¹ raised to that, which understates the entropy of what is loosely bound.", "°C": [200, 300, 400], "forward": {"rev-vdW-DF2_zero_point_change_to_the_top_eV": -0.01, "rev-vdW-DF2_prefactor_over_the_top_at_300_°C_per_s": "3.0e+12", "log10_rate_constant_per_s": {"rev-vdW-DF2": [11.8, 11.9, 12.0], "r²SCAN+rVV10": [12.0, 12.1, 12.1], "optB88-vdW": [11.8, 11.9, 12.0], "RPBE": [11.6, 11.7, 11.9], "range": [0.4, 0.4, 0.2], "range_without_RPBE": [0.2, 0.2, 0.1]}}, "backward": {"rev-vdW-DF2_zero_point_change_to_the_top_eV": 0.0, "rev-vdW-DF2_prefactor_over_the_top_at_300_°C_per_s": "2.3e+12", "log10_rate_constant_per_s": {"rev-vdW-DF2": [11.8, 11.9, 12.0], "r²SCAN+rVV10": [11.4, 11.5, 11.7], "optB88-vdW": [12.0, 12.1, 12.1], "RPBE": [11.7, 11.8, 11.9], "range": [0.6, 0.6, 0.4], "range_without_RPBE": [0.6, 0.6, 0.4]}}, "from_the_gas": {"about": "Of an ideal gas that is trapped at every collision, and then either leaves or takes this step, on 15 sites a nm².", "collisions_per_site_and_s_at_10_Pa": [4800.0, 4400.0, 4000.0], "log10_chance_per_collision": {"rev-vdW-DF2": [0.0, 0.0, 0.0], "r²SCAN+rVV10": [0.0, 0.0, 0.0], "optB88-vdW": [0.0, 0.0, 0.0], "RPBE": [0.0, 0.0, 0.0], "range": [0.0, 0.0, 0.0], "range_without_RPBE": [0.0, 0.0, 0.0]}}}, "in_rev-vdW-DF2": {"apart": {"AlHI2*": "Al to 3 Cu; I to 3 Cu (×2)", "AlHI*": "Al to 3 Cu; I to 3 Cu", "I*": "I to 3 Cu"}, "along_the_path": {"before": {"eV_against_the_top_on_the_structures_mesh": -0.06, "parting_Al1–I4_Å": 2.85, "bonded": "Al to 3 Cu; I to 2 Cu (×2)"}, "top": {"eV_against_the_top_on_the_structures_mesh": 0.0, "parting_Al1–I4_Å": 3.74, "bonded": "Al to 4 Cu; I to 3 Cu (×2)"}, "after": {"eV_against_the_top_on_the_structures_mesh": -0.05, "parting_Al1–I4_Å": 4.6, "bonded": "Al to 3 Cu; I to 3 Cu (×2)"}}, "at_the_top": {"bonds_to_the_slab_Å": {"Al1–Cu(s)": [2.37, 2.44, 2.8, 2.95], "I3–Cu(s)": [2.79, 2.81, 2.96], "I4–Cu(s)": [2.69, 2.7, 2.72]}, "own_bonds_Å": {"Al1–H2": 1.59, "Al1–I3": 2.9}, "bader_charge_e": 0.28, "bader_charges_e": {"Al1": 1.62, "H2": -0.68, "I3": -0.39, "I4": -0.28}, "work_function_eV": {"clean": 5.02, "with_it": 4.82}, "d_band_centre_of_the_bonded_atoms_when_clean_eV": -2.44, "largest_move_of_a_slab_atom_Å": 0.14, "wavenumbers_cm-1": "40i 24 39 42 43 76 104 173 267 366 480 1868", "structure_Å": "Al1 0.00 0.00 1.97; H2 -0.41 0.08 3.50; I3 2.74 -0.82 2.44; I4 0.08 3.73 2.30; Cu(s) 1.37 -0.02 -0.06; Cu(s) 0.07 2.10 0.12; Cu(s) 0.05 -2.22 0.03; Cu(s) -1.23 -0.05 -0.06; Cu(s) 2.63 -2.25 0.03; Cu(s) 3.93 -0.01 0.04; Cu(s) -1.22 4.39 0.03; Cu(s) 1.39 4.40 0.05"}}, "notes": ["No barrier was sought between the gas and its adsorbed state."], "run_times": ["a search for a fragment's poses with the learned potential PET-MAD (68 atoms): 300 s on 16 vCPUs (AMD EPYC).", "a search for a step's saddles with the learned potential PET-MAD (68 atoms): 453 s on 16 vCPUs (Intel Xeon).", "rev-vdW-DF2 search for a saddle and its ends in our DFT code, with the learned potential PET-MAD choosing the steps (68 atoms): 1,524 s on 16 vCPUs (Intel Xeon).", "rev-vdW-DF2 relaxation of a slab in our DFT code (64 atoms): 33 s on 16 vCPUs (AMD EPYC).", "rev-vdW-DF2 single point on a slab in our DFT code, with a search for lower electronic states, 3 runs (64 to 68 atoms): 61 to 339 s each on 16 vCPUs (AMD EPYC, Intel Xeon).", "r²SCAN+rVV10 single point on a slab in our DFT code, with a search for lower electronic states, 2 runs (64 to 68 atoms): 156 to 255 s each on 16 vCPUs (AMD EPYC).", "optB88-vdW single point on a slab in our DFT code, with a search for lower electronic states, 2 runs (64 to 68 atoms): 39 to 51 s each on 16 vCPUs (AMD EPYC).", "RPBE single point on a slab in our DFT code, with a search for lower electronic states, 2 runs (64 to 68 atoms): 42 to 72 s each on 16 vCPUs (AMD EPYC, Intel Xeon).", "searches for saddles and their ends with a learned potential, and not DFT (68 atoms): 14 s on one shared H100.", "rev-vdW-DF2 force constants of an adsorbate by finite differences in our DFT code (68 atoms): 285 s on 16 vCPUs (AMD EPYC)."]}